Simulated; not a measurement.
{"formula": "CdF2", "space_group": "Fm-3m", "property": "a calculation that gave no result", "of": "the cohesive energy", "method": {"name": "diffusion Monte Carlo on cohesion, starting from the crystal as relaxed in r²SCAN", "program": "Quantum ESPRESSO 7.5; QMCPACK 4.4.0", "in_general": "Fixed-node diffusion Monte Carlo on LDA's orbitals with ccECP pseudopotentials, extrapolated from two supercells and two time steps, without vibrations or spin–orbit coupling. In our tests this set-up missed twelve simple crystals' measurements without zero-point energy (Goldzak et al., 2022) by 0.05 eV per atom on average and 0.12 at most. r²SCAN's average was 0.06. This set-up missed some compounds of Ti or later groups' metals by up to 0.8. Quantum ESPRESSO gives the crystal's orbitals and size corrections, and QMCPACK its energy. The free atoms are QMCPACK's on PySCF's orbitals, or PySCF's alone for H, Li, Be, Na and Mg. Our own scripts extrapolate the energies."}, "notes": ["Its times may leave out other runs that it had begun."], "structure": {"cell": {"a": 5.388}, "sites": [["Cd", "4a", 0, 0, 0], ["F", "8c", 0.25, 0.25, 0.25]], "relaxed_in": "r²SCAN", "starting_structure": "a measured one from the Crystallography Open Database"}, "notes_on_the_results": {"notes": ["The calculation failed on CdF₂ in Fm-3m. In one of its supercells the walk, or the fit of its trial wavefunction, was unstable."]}, "run_times": {"this_calculation": ["Quantum ESPRESSO, LDA ground states without and with the KZK finite-size correction (3 atoms, 288 k-points, 480 Ry cutoff): 4.8 min on 16 vCPUs (AMD EPYC)."]}}